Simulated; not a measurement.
{"formula": "TlY(CO3)2", "space_group": "C2/c", "property": "relaxed structure and formation energy", "method": {"name": "r²SCAN", "program": "our DFT code", "known_error": "On oxides and halides in our tests, it missed measured formation enthalpies by 0.07 eV per atom and volumes by 1% on average. Its competing phases and elements may have used any of our builds. Put on one zero, their energies agreed within 0.13 meV per atom in nine of ten, but about one magnetic run in fifty ended in another state."}, "notes": ["A learned potential took the relaxation's first steps, and DFT finished it. No distortion of lower symmetry was looked for, except any that an order of spins or orbitals brings, so the crystal may be unstable against one.", "The values with spin–orbit coupling rest on a further run, with no atom moved. All the others leave it out. In our tests on six compounds, our DFT code and VASP differed by 0.01 eV per atom on average in the coupling's effect on the formation energy.", "The hull is built from a list of measured and predicted phases of these elements, in the same method. Most of those were relaxed by a learned potential and then loosely by DFT, which in a few left the potential's cell as it was.", "In our tests the cohesive energies of 22 transition metals missed by 0.4 eV per atom on average, and a compound carries its elements' errors in proportion.", "Without spin–orbit coupling, which lowers free atoms of Tl, Pb, Bi and Po, the cohesive energy is too high.", "A label such as O1 counts that element's sites, in the structure's order.", "Our list of phases has no other structure of this formula, so none was compared.", "The gap in r²SCAN is typically 20 to 30% too narrow, by our tests.", "With spin–orbit coupling a gap in r²SCAN is usually too narrow, so it needn't be nearer the real one than the gap without."], "values": {"formation_energy_eV_per_atom": -2.086, "energy_above_hull_meV_per_atom": 0, "cohesive_energy_eV_per_atom": 5.93, "band_gap_eV": 4.79, "gap_is_direct": false, "least_direct_gap_eV": 4.88, "density_g_per_cm3": 5.09, "volume_Å3_per_atom": 13.48, "magnetic_order": "none", "formation_energy_with_spin_orbit_eV_per_atom": -2.067, "band_gap_with_spin_orbit_eV": 4.53, "least_direct_gap_with_spin_orbit_eV": 4.6, "dimensions_of_bonding": 3, "is_polar": false, "nearest_neighbours_Å": {"C–O": 1.26, "Y–O": 2.28, "Tl–O": 2.84}, "neighbours": {"Tl": "8 O at 2.84 to 3.28 Å [4 more O at 3.41 to 3.42 Å]", "Y": "8 O at 2.28 to 2.51 Å", "C": "3 O (1 at 1.26, 1 at 1.29 and 1 at 1.31 Å)", "O1": "1 C at 1.31 Å, 2 Y at 2.33 and 2.51 Å and 1 Tl at 2.95 Å", "O2": "1 C at 1.26 Å, 1 Y at 2.28 Å and 1 Tl at 3.28 Å", "O3": "1 C at 1.29 Å, 1 Y at 2.36 Å and 2 Tl at 2.84 and 2.90 Å"}, "shortest_distances_of_other_pairs_Å": {"Tl–C": 3.21, "Y–Y": 3.97}, "lowest_mixture_of_other_formulas": [{"formula": "Y2(CO3)3", "space_group": "I2_13", "share_of_atoms": 0.7, "formation_energy_eV_per_atom": -2.433, "structure_is_by_analogy": true}, {"formula": "Tl2CO3", "space_group": "C2/m", "share_of_atoms": 0.3, "formation_energy_eV_per_atom": -1.226, "structure_is_from": "the Materials Project"}], "energy_above_that_mixture_meV_per_atom": -15}, "structure": {"cell": {"a": 8.8, "b": 9.305, "c": 7.059, "beta": 111.1}, "sites": [["Tl", "4e", 0, 0.1053, 0.25], ["Y", "4e", 0, 0.5973, 0.25], ["C", "8f", 0.2254, 0.3757, 0.2478], ["O", "8f", 0.0828, 0.3795, 0.1019], ["O", "8f", 0.1719, 0.2218, 0.7404], ["O", "8f", 0.2469, 0.023, 0.6201]], "relaxed_in": "r²SCAN", "before_relaxation": {"source": "a calculated one from the Alexandria database", "space_group": "C2/c", "cell": {"a": 8.843, "b": 9.466, "c": 7.226, "beta": 111.37}, "sites": [["Tl", "4e", 0, 0.1067, 0.25], ["Y", "4e", 0, 0.5951, 0.25], ["C", "8f", 0.2258, 0.3739, 0.2436], ["O", "8f", 0.0824, 0.381, 0.0984], ["O", "8f", 0.1736, 0.2249, 0.745], ["O", "8f", 0.2447, 0.0262, 0.6242]]}}, "notes_on_the_results": {"notes": ["Through its 8 O, Tl shares edges with 2 Tl, 3 Y and 2 C, and corners with 4 Y and 4 C. Through its 8 O, Y shares edges with 3 Tl, 2 Y and 2 C, and corners with 4 Tl and 4 C. Through its 3 O, C shares edges with 1 Tl and 1 Y, and corners with 2 Tl and 2 Y.", "The formation energy is relative to hcp Tl, hcp Y (ferromagnetic in r²SCAN, unlike the real metal; the moments lower that metal by about 40 meV per Y atom), graphite and O₂ molecules.", "The relaxed crystal is itself among the listed phases, one from Alexandria.", "No moments survive from a start with parallel spins.", "The band gap is indirect, from Γ to the zone-boundary point k = (0, 1, 0). The least direct gap lies at a point near k = (0.09, 1, −0.27). Here k is in the reciprocal axes of the conventional cell."]}, "run_times": {"relaxation_and_ground_state": ["The learned potential PET-MAD, first guess at the structure, which DFT may not use (20 atoms): 10 s on 4 vCPUs (AMD EPYC).", "Our DFT code, r²SCAN single point, 2 runs (20 atoms): 6 s (3×3×3 k-mesh) and 24 s (45 k-points, spin-polarised) on 4 vCPUs.", "Our DFT code, r²SCAN relaxation, 2 runs (20 atoms): 10 s (144 k-points, 2 steps) and 12 s (45 k-points, 8 steps) on 16 vCPUs (AMD EPYC).", "Our DFT code, r²SCAN single point with band energies, 2 runs (20 atoms, 45 k-points): 10 s (bands at 106 k-points) and 11 s (bands at 38 k-points) on 16 vCPUs (AMD EPYC).", "Our DFT code, r²SCAN single point with band energies (20 atoms, 45 k-points, bands at 10 k-points): 15 s on 4 vCPUs (Intel Xeon).", "Our DFT code, r²SCAN+SOC single point with band energies, 2 runs (20 atoms, 3×3×3 k-mesh): 7 s (bands at 12 k-points) and 9 s (with a search for the band edges over many further k-points) on 16 vCPUs (AMD EPYC).", "Together these used 19 vCPU-minutes."]}}